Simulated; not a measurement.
{"formula": "PtAsTe4", "space_group": "C2/m", "property": "plasma frequency and Fermi velocity", "method": {"name": "r²SCAN+rVV10", "program": "The DFT code and BoltzTraP2 26.3.1", "known_error": "In our tests on 28 metals, its plasma frequencies missed the measured ones by 13% in the median and were mostly too high, most of all in the magnets Fe and FeSn, at 1.7 and 2.6 times the measured."}, "notes": ["BoltzTraP2 interpolated the bands from 2684 irreducible k-points. The sums over the Fermi surface are at 300 K, without spin–orbit coupling. The plasma frequency is Drude's, unscreened. All electrons are taken to have one mean free path λ, which isn't calculated. Correlations that make electrons heavier are left out."], "structure": {"cell": {"a": 13.117, "b": 4.089, "c": 6.943, "beta": 122.54}, "sites": [["Pt", "2a", 0, 0, 0], ["As", "2d", 0, 0.5, 0.5], ["Te", "4i", 0.1442, 0, 0.8254], ["Te", "4i", 0.3687, 0, 0.716]], "relaxed_in": "r²SCAN+rVV10", "starting_structure": "a calculated one from the Alexandria database"}, "values": {"plasma_frequency_eV": 5.75, "rms_fermi_velocity_1e5_m_per_s": 9.18, "resistivity_times_mean_free_path_1e-16_ohm_m2": 14.5, "lowest_plasma_frequency_eV": 4.68, "highest_plasma_frequency_eV": 6.61, "resistivity_times_mean_free_path_along_best_axis_1e-16_ohm_m2": 11.6, "resistivity_times_mean_free_path_along_worst_axis_1e-16_ohm_m2": 20.7}, "ground_state": {"method": "r²SCAN+rVV10", "program": "dft", "energy_above_hull_meV_per_atom": 85, "magnetic_order": "none"}, "notes_on_the_results": {"notes": ["The plasma frequency is 6.61 eV at 24° from the normal to the bc plane, 5.81 along b and 4.68 at 14° from [10−1], with a root mean square of 5.75. On their own k-mesh, these sums have 0.39 states per eV and atom at the Fermi level.", "The resistivity times λ is 11.6 × 10⁻¹⁶ Ω m² at 23° from the normal to the bc plane, 13.8 along b and 20.7 at 15° from [10−1], with a harmonic mean of 14.5."]}, "run_times": {"this_property": ["r²SCAN+rVV10 single point with band energies, 8 runs (6 atoms, 288 k-points): from 12 s (bands at 152 k-points) to 25 s (bands at 1,342 k-points) on 16 vCPUs (AMD EPYC), summing to 2.1 min.", "BoltzTraP2, band interpolation and Boltzmann transport, 4 runs (6 atoms, 5 bands): from 8 s (152 irreducible k-points) to 50 s (2,684 irreducible k-points) on 4 vCPUs (AMD EPYC), summing to 86 s.", "Together these used 40 vCPU-minutes."]}}